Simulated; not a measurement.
{"formula": "RbAuHfTe3", "space_group": "P2_1/m", "property": "Mössbauer parameters", "of": {"nucleus": "197Au"}, "method": {"name": "r²SCAN+rVV10", "program": "dft", "known_error": "Those of linear gold(I) were 11 to 38% too small, and those of square-planar gold(III) up to 1.9 mm/s off, most of all where the measured one is near zero."}, "notes": ["Spin–orbit coupling is left out, which can move the gradients at and beside Au, Hf and Te. In our tests it moved some heavy elements' by next to nothing, and Bi's in Bi₂Se₃ by over half.", "The remaining notes are on the crystal's structure and ground state.", "The ground state's two gaps alone don't show whether spin–orbit coupling has inverted the bands.", "Without spin–orbit coupling, a narrow gap in r²SCAN+rVV10 of a compound of Sb, Te, Hg or Tl can be too wide as well as too narrow."], "values": {"sites": {"Au": {"isomer_shift_mm_per_s": null, "quadrupole_splitting_mm_per_s": 0.45, "Vzz_1e21_V_per_m2": 3.87, "asymmetry": 0.76, "Vzz_axis": "at 57° to its shortest bond (to Te)"}}}, "structure": {"cell": {"a": 8.961, "b": 4.175, "c": 10.864, "beta": 112.66}, "sites": [["Rb", "2e", 0.2404, 0.25, 0.2126], ["Au", "2e", 0.4192, 0.25, 0.892], ["Hf", "2e", 0.7997, 0.25, 0.3282], ["Te", "2e", 0.4077, 0.25, 0.6384], ["Te", "2e", 0.7645, 0.25, 0.0597], ["Te", "2e", 0.9534, 0.25, 0.6247]], "relaxed_in": "r²SCAN+rVV10", "starting_structure": "a calculated one from the Alexandria database"}, "ground_state": {"method": "r²SCAN+rVV10", "program": "dft", "energy_above_hull_meV_per_atom": 0, "magnetic_order": "none"}, "notes_on_the_results": {"notes": ["The parameters are for atoms at rest. Velocities are for the γ ray of 77.3 keV. The splitting has the sign of eQVzz, for the ground level's tabulated quadrupole moment Q of +547 mb (Stone, IAEA, INDC(NDS)-0833, 2021).", "At Au the isomer shift comes out as −0.75 mm/s.", "By Löwdin's projections in the DFT code, Au's d orbitals hold 9.74 electrons, and dxy + dx²−y² − (dxz + dyz)/2 − dz² is +0.01, with z along the axis of Vzz. These counts move charge from anions to cations, so they compare only between sites with like neighbours, and to about 0.03 electron. A positive imbalance makes Vzz more positive, but uneven p orbitals, which aren't counted, often outweigh it.", "The isomer shift is against a source in Pt, from the density at the nucleus by a straight line that is fitted to the measured shifts of 12 sites. It misses those by nearly a fifth of their range, so the shift isn't given as a value."]}, "run_times": {"this_property": ["r²SCAN+rVV10 single point with electric field gradients (12 atoms, 120 k-points): 30 s on 4 vCPUs (Intel Xeon).", "r²SCAN+rVV10 single point (12 atoms, 120 k-points): 26 s on 16 vCPUs (Intel Xeon).", "Together these used 8.9 vCPU-minutes."]}}